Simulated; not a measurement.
{"formula": "Eu3Bi2S4F4", "space_group": "I4/mmm", "property": "plasma frequency and Fermi velocity", "method": {"name": "r²SCAN+rVV10", "program": "The DFT code and BoltzTraP2 26.3.1", "known_error": "In our tests on 28 metals, its plasma frequencies missed the measured ones by 13% in the median and were mostly too high, most of all in the magnets Fe and FeSn, at 1.7 and 2.6 times the measured."}, "notes": ["BoltzTraP2 interpolated the bands from 10229 irreducible k-points. The sums over the Fermi surface are at 300 K, without spin–orbit coupling. The plasma frequency is Drude's, unscreened. All electrons are taken to have one mean free path λ, which isn't calculated. Correlations that make electrons heavier are left out.", "These are the figures of the magnetic order that is given, and can change much with that order.", "The remaining notes are on the crystal's structure and ground state.", "r²SCAN puts Eu's filled 4f levels too high, which narrows the gap of a compound of divalent Eu or closes it, and its volume can be 5% too small."], "caution": "Some of these results are doubtful; see the notes after them.", "structure": {"cell": {"a": 4.044, "c": 32.041}, "sites": [["Eu", "2a", 0, 0, 0], ["Eu", "4e", 0, 0, 0.4076], ["Bi", "4e", 0, 0, 0.1994], ["S", "4e", 0, 0, 0.1194], ["S", "4e", 0, 0, 0.3005], ["F", "8g", 0, 0.5, 0.0427]], "relaxed_in": "r²SCAN+rVV10", "starting_structure": "a calculated one from the Open Quantum Materials Database"}, "values": {"plasma_frequency_eV": 2.93, "rms_fermi_velocity_1e5_m_per_s": 2.08, "resistivity_times_mean_free_path_1e-16_ohm_m2": 31.4, "lowest_plasma_frequency_eV": 0.11, "highest_plasma_frequency_eV": 3.58, "resistivity_times_mean_free_path_along_best_axis_1e-16_ohm_m2": 21.1, "resistivity_times_mean_free_path_along_worst_axis_1e-16_ohm_m2": null, "spin_polarisation_of_current_percent": -23}, "ground_state": {"method": "r²SCAN+rVV10", "program": "dft", "energy_above_hull_meV_per_atom": 16, "magnetic_order": "ferromagnetic", "kind_of_order_is_decided_in_this_method": false}, "notes_on_the_results": {"notes": ["The plasma frequency is 3.58 eV in the ab plane and 0.11 along c, with a root mean square of 2.93.", "The resistivity times λ is 21.1 × 10⁻¹⁶ Ω m² in the ab plane and 1600 along c, with a harmonic mean of 31.4. A product of over 999 isn't given as a value, since it is only rough, and the k-mesh's noise can make it far too low.", "The mean plasma frequency is 1.82 eV for the majority spin and 2.29 eV for the minority spin, which add in squares. In these sums the two spins have 1.44 and 0.08 states per eV and atom, with root-mean-square velocities of 1.33 and 7.00 × 10⁵ m/s. With one relaxation time, the current's spin polarisation is 23%, in favour of the minority spin.", "A plasma frequency under 0.2 eV may be mostly the k-mesh's noise.", "The remaining notes are on the crystal's structure and ground state.", "The magnetic order is undecided, since the lowest states are too close to rank with confidence.", "r²SCAN+rVV10 can choose the wrong magnetic order in a metal."]}, "run_times": {"this_property": ["r²SCAN+rVV10 single point with band energies, 38 runs (13 atoms, 324 k-points, spin-polarised): from 19 s (bands at 35 k-points) to 91 s (bands at 568 k-points) on 16 vCPUs (AMD EPYC), summing to 37 min.", "BoltzTraP2, band interpolation and Boltzmann transport, 5 runs (13 atoms, 26 bands): from 24 s (35 irreducible k-points) to 51 s (1,275 irreducible k-points) on 4 vCPUs (AMD EPYC), summing to 2.6 min.", "BoltzTraP2, band interpolation and Boltzmann transport, 2 runs (13 atoms, 26 bands): 2.5 min (3,927 irreducible k-points) and 11 min (10,229 irreducible k-points) on 32 vCPUs.", "Together these used 17 vCPU-hours."]}}